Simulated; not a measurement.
{"formula": "AcNiIrO6", "space_group": "P312", "property": "orbital make-up of the electronic states", "method": {"name": "r²SCAN+U (U = 2.4 eV on Ni), with Löwdin's projections of the states", "program": "our DFT code", "known_error": "In our tests on eleven compounds of Cr to Ni, VASP's U, which acts on other orbitals than our DFT code's, gave the d states 1 to 9 points more of the valence edge, in one made the lowest empty state another band's, and moved the d states' centre up by up to 0.4 eV and the anion's p down by up to 0.6 in the five where those were compared, while another choice of orbitals often changes a share by 10 to 60% of itself."}, "notes": ["Our DFT code projects the states on free atoms' orbitals, made orthogonal by Löwdin's method, and our own script averages over energy, so counts and shares are approximate.", "A shell's centre is the mean energy of the middle 80% of its filled states, over all its element's atoms, and its marks are the means around their 10% and 90% points. Its count includes its share of the bonds, so a formally empty shell has one too.", "What a shell has below the lowest energy that is counted, as in the 2s bands of N, O and F, is left out, so its count can be short.", "Energies are from the valence-band top, and states are counted down to −12 eV. A shell may have gaps between its marks, so its centre is a mean and needn't be a level. Weight in a distant band can pull a mark far out, and the centre too.", "The U lowers the filled states of the shell that it acts on and raises the empty ones, so these figures depend on its size.", "The shares of the highest filled and the lowest empty state are means over any states that are degenerate with them. Those within 0.3 eV can differ, since a flatter band nearby can outweigh that state.", "The rest of the states lies in shells that aren't named, such as most elements' outer s, or in no orbital, as between the atoms. Most metals' empty p shells aren't projected on, so their neighbours' counts and shares take in part of that weight.", "The d shell of Ac is wide enough to take in part of the neighbours' states, so its weight in the filled states can be too high.", "The f shell of Ac is empty in the free atom, so its count is mixed in from other states, and its weight in the filled states depends much on the projection.", "These states are calculated without spin–orbit coupling, which would split Ir 5d.", "The remaining notes are on the crystal's structure and ground state.", "With spin–orbit coupling a gap in r²SCAN+U is usually too narrow, so it needn't be nearer the real one than the gap without.", "The magnetic orders were compared without spin–orbit coupling, which is strong on Ir, and can change which is lowest.", "r²SCAN+U can choose the wrong magnetic order, or give one to a crystal that really has none."], "caution": "The crystal's structure or ground state is in some doubt; see the notes after the results.", "structure": {"cell": {"a": 5.133, "c": 5.365}, "sites": [["Ni", "1a", 0, 0, 0], ["Ac", "1d", "1/3", "2/3", 0.5], ["Ir", "1e", "2/3", "1/3", 0], ["O", "6l", 0.3381, 0.0438, 0.7995]], "relaxed_in": "r²SCAN+U (U = 2.4 eV on Ni)", "starting_structure": "a calculated one from the Alexandria database"}, "values": {"filled_shells": {"Ni 3d": {"electrons_per_atom": 8.0, "centre_eV": -3.48, "lower_mark_eV": -5.8, "upper_mark_eV": -1.3}, "Ac 6d": {"electrons_per_atom": 0.9, "centre_eV": -3.6, "lower_mark_eV": -6.5, "upper_mark_eV": -1.0}, "Ac 5f": {"electrons_per_atom": 0.4, "centre_eV": -2.97, "lower_mark_eV": -6.0, "upper_mark_eV": -0.7}, "Ir 5d": {"electrons_per_atom": 6.0, "centre_eV": -4.93, "lower_mark_eV": -6.7, "upper_mark_eV": -0.4}, "O 2p": {"electrons_per_atom": 4.8, "centre_eV": -3.15, "lower_mark_eV": -6.2, "upper_mark_eV": -0.9}}, "shares_within_0.3_eV_of_the_valence_band_top_percent": {"O 2p": 59, "Ir 5d": 28, "Ni 3d": 7, "Ac 6d": 2, "Ac 5f": 1, "the rest": 3}, "shares_within_0.3_eV_of_the_conduction_band_bottom_percent": {"O 2p": 48, "Ir 5d": 27, "Ni 3d": 18, "Ac 6d": 3, "Ac 5f": 1, "the rest": 4}, "shares_of_the_highest_filled_state_percent": {"O 2p": 58, "Ir 5d": 30, "Ni 3d": 5, "Ac 6d": 1, "the rest": 5}, "shares_of_the_lowest_empty_state_percent": {"Ir 5d": 44, "O 2p": 39, "Ni 3d": 8, "Ac 6d": 5, "Ac 5f": 1, "the rest": 3}}, "ground_state": {"method": "r²SCAN+U", "program": "our DFT code", "energy_above_hull_meV_per_atom": 31, "magnetic_order": "antiferromagnetic", "kind_of_order_is_decided_in_this_method": false}, "notes_on_the_results": {"notes": ["The remaining notes are on the crystal's structure and ground state.", "The magnetic order is undecided, since the states that were compared may fill their orbitals differently.", "In its magnetic order, a distortion strains the crystal by up to 2.0% and shifts atoms by up to 0.09 Å, which is averaged out in the structure that is given.", "The electrons with a U may settle in several states, and this is the lowest that a search found in this cell.", "The crystal has moments on Ir, which has no U, and in our tests on such compounds the gap in r²SCAN+U was typically a third of HSE06's."]}, "run_times": {"this_property": ["Our DFT code, r²SCAN+U single point with density of states (18 atoms, 144 k-points, 847-point k-mesh for the density of states, spin-polarised): 9.0 min on 16 vCPUs (Intel Xeon)."]}}